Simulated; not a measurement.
{"formula": "Ba3SrO4", "space_group": "Cmmm", "property": "point defect", "of": {"defect": "interstitial Sr"}, "method": {"name": "HSE06 supercell at one k-point, with the atoms held where r²SCAN left them after a search in PBEsol, and corrected for its size", "program": "VASP 6.6.1, with our DFT code for the band gap and the permittivities, and pydefect 0.10.1 for the correction"}, "notes": ["Charges from +2 to 0 were calculated, in a supercell of 48 atoms whose images lie 10.2 Å apart. There, at one mean-value k-point, away from Γ, VASP relaxed six defect structures with PBEsol, and then, with r²SCAN, the best at each charge that the defect held. A relaxation stops, often at its first step in the second functional, once it is predicted to gain under 4 meV more in the first or 8 meV in the second, and that gain is counted. One that runs out of steps may have up to 50 meV left. The size correction (after Kumagai and Oba) uses a static permittivity of 49 to 64 by axis.", "Only its likeliest places were calculated, so a lower one may have been missed. Only the nearest neighbours are listed, so longer bonds may be left out.", "The remaining notes are on the crystal's structure and ground state.", "The gap in r²SCAN is typically 20 to 30% too narrow, by our tests."], "caution": "Some of these results are doubtful; see the notes after them.", "structure": {"cell": {"a": 7.719, "b": 10.903, "c": 3.853}, "sites": [["Ba", "2a", 0, 0, 0], ["Ba", "4f", 0.25, 0.25, 0.5], ["Sr", "2b", 0.5, 0, 0], ["O", "4h", 0.2595, 0, 0.5], ["O", "4i", 0, 0.2559, 0]], "relaxed_in": "r²SCAN", "starting_structure": "a calculated one from the Alexandria database"}, "values": {"host_band_gap_eV": 3.4, "stable_charges": [2, 1, 0], "further_charges_may_be_stable": true, "transition_levels": [{"charges": "+2/+1", "above_valence_band_eV": 3.4, "below_conduction_band_eV": 0.0, "kind": "shallow donor"}, {"charges": "+1/0", "above_valence_band_eV": 3.4, "below_conduction_band_eV": 0.0, "kind": "shallow donor"}]}, "ground_state": {"method": "r²SCAN", "program": "our DFT code", "energy_above_hull_meV_per_atom": 24, "magnetic_order": "none"}, "notes_on_the_results": {"notes": ["VASP then ran HSE06 on two of the defect's structures and on the perfect cell, with the atoms held. Those are the states that were stable in r²SCAN or might become so, and the hybrid hasn't tested any other charge. The valence-band top is the perfect cell's highest level, moved by r²SCAN's step from its k-point to the true top, and the gap of 3.4 eV is HSE06's by our DFT code.", "As the Fermi level rises through the gap, the defect's charge goes from +2 to +1, then 0. (+2/+1) is shallow: no deeper state of its electron was found, and a hydrogen-like model with a calculated band mass of 0.5 free-electron masses binds it by under 0.01 eV. (+1/0) is shallow: no deeper state of its electron was found, and a hydrogen-like model with a calculated band mass of 0.5 free-electron masses binds it by under 0.01 eV. No negative state was found to be stable in the gap.", "Counting from the valence-band top, the study from r²SCAN's energies, in the same gap, has (+2/+1) shallow, under 0.01 eV from the conduction-band bottom by a hydrogen-like model; (+1/0) shallow, under 0.01 eV from the conduction-band bottom by a hydrogen-like model.", "At a charge of +2, it has 4 O at 2.31 Å.", "In HSE06 some of the charge is in a band at a charge of +1, so that state is left out.", "No run was made at a negative charge, since the search stops where PBEsol shows no level of the defect's own for more electrons, so such a state isn't ruled out.", "These further numbers aren't settled. A state at a charge of +1 isn't counted, since some of the charge is in a band. If it is counted, then by HSE06's own states, at +2 and +1, (+2/+1) lies 0.00 eV inside the conduction band. The energy of so spread an electron depends on the cell. At its one k-point, the perfect crystal's lowest empty level lies 0.34 eV above the conduction-band bottom, and the electron gains up to 0.13 eV by exchange with itself.", "A shallow level's depth isn't the hybrid's own, since the model takes its mass and permittivity from the study in r²SCAN. HSE06 often makes so wide a gap too narrow, by a few tenths of an eV or, in the widest, by over 2 eV, so levels may lie further from one edge or both than is given, and one just inside the true gap may be missed."], "on_the_method": {"known_error": "This sort of defect wasn't checked systematically, but donors' levels deeper than 0.1 eV were 0.3 eV from measured ones on average, and anion vacancies' 0.5 eV."}}, "run_times": {"this_property": ["Our DFT code, r²SCAN single point (8 atoms, 54 k-points): 5 s on 4 vCPUs (AMD EPYC).", "Our DFT code, HSE06 single point with band energies (8 atoms, 54 k-points, bands at 1 k-point): 27 s on 16 vCPUs (AMD EPYC).", "Our DFT code, r²SCAN single point with band energies (8 atoms, 128 k-points, bands at 4 k-points): 7 s on 4 vCPUs (AMD EPYC).", "Our DFT code, r²SCAN DFPT Γ-point phonons, permittivity and Born charges with their ground state (8 atoms, 96 k-points, further k-points of its own for the field's response): 20 s on 16 vCPUs (AMD EPYC).", "pydefect, finite-size charge corrections, 7 runs: 2 s each on 4 vCPUs (AMD EPYC), summing to 14 s.", "Its runs, timed or not, include those on the perfect crystal, and the semilocal search for the defect's structures."]}}